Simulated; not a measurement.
{"formula": "SnP2S6", "space_group": "R3", "property": "surface energy and band edges", "of": {"face": "(0 0 0 1)", "terminations": ["3 S, with P at 0.54 Å beneath it as cut", "3 S, with P at 0.55 Å beneath it as cut"]}, "method": {"name": "r²SCAN+rVV10 on a slab, with HSE06 for the band edges that are marked so", "program": "dft", "known_error": "In our tests on ten faces, ionisation energies were on average 0.4 eV off in HSE06 and 0.8 in r²SCAN, and up to 1.1 and 1.7 too low (MgO), and seven faces' affinities 0.3 and 0.4 eV off on average, and up to 0.9 and 1.2; the surface energy is untested."}, "notes": ["Layers, chains or molecules can stay where the learned potential left them, with forces under the limit, so the outer atoms' moves are unsure.", "The cut breaks no bond between nearest neighbours.", "The slab's two sides differ, so its energy and stress are their means, and any pair of numbers is in the order of the terminations.", "The slab is bare and stoichiometric. A learned potential (PET-OMat) chose its cut and starting positions, from which r²SCAN+rVV10 relaxed it, with its middle held. A reconstruction may have been missed.", "The values leave out spin–orbit coupling.", "The remaining notes are on the crystal's structure and ground state.", "The gap in r²SCAN+rVV10 is typically 20 to 30% too narrow, by our tests."], "values": {"mean_surface_energy_J_per_m2": 0.14, "cleavage_energy_meV_per_A2": 17.0, "ionisation_energy_eV": [6.49, 6.56], "electron_affinity_eV": [4.93, 5.0], "ionisation_energy_hse06_eV": [6.9, 6.96], "electron_affinity_hse06_eV": [4.74, 4.8], "mean_tensile_surface_stress_averaged_over_directions_N_per_m": -0.1, "outer_atoms_move_out_from_slab_middle_A": [{"S": 0.01}, {"S": 0.01}]}, "structure": {"cell": {"a": 6.017, "c": 19.484}, "sites": [["Sn", "3a", 0, 0, 0], ["P", "3a", 0, 0, 0.2757], ["P", "3a", 0, 0, 0.3896], ["S", "9b", 0.0122, 0.3393, 0.0845], ["S", "9b", 0.0132, 0.676, 0.9148]], "relaxed_in": "r²SCAN+rVV10", "starting_structure": "a calculated one from the Materials Project", "slab": {"atoms": 27, "thickness_A": 19.5, "surface_cell": {"a": 6.02, "b": 6.02, "gamma": 120.0}}}, "ground_state": {"method": "r²SCAN+rVV10", "program": "dft", "energy_above_hull_meV_per_atom": 0, "magnetic_order": "none"}, "run_times": {"this_property": ["The learned potential PET-OMat, first guess at the structure, which DFT may not use (9 atoms): 10 s on 4 vCPUs (AMD EPYC).", "The learned potential PET-OMat, screening and relaxations of candidate slabs (at most 128 atoms, 14 faces): 3.1 min on 16 vCPUs (Intel Xeon).", "r²SCAN+rVV10 single point, 2 runs (27 atoms, 16 k-points, cell with vacuum): 8 to 9 s each on 16 vCPUs (AMD EPYC).", "r²SCAN+rVV10 single point, 3 runs: from 5 s (9 atoms, 4×4×4 k-mesh) to 11 s (18 atoms, 16 k-points, cell with vacuum) on 4 vCPUs (AMD EPYC), summing to 22 s.", "r²SCAN+rVV10 relaxation in a fixed cell, 2 runs (9 k-points, cell with vacuum, 5 steps): 10 s (18 atoms) and 15 s (27 atoms) on 16 vCPUs (AMD EPYC).", "r²SCAN+rVV10 single point with band energies (27 atoms, 16 k-points, bands at 8 k-points, cell with vacuum): 9 s on 16 vCPUs (AMD EPYC).", "r²SCAN+rVV10 single point with band energies, 2 runs (9 atoms, bands at 1 k-point): 5 s (4×4×4 k-mesh) and 5 s (50 k-points) on 4 vCPUs (AMD EPYC).", "HSE06 single point with band energies (9 atoms, 4×4×4 k-mesh, bands at 4 k-points): 21 s on 16 vCPUs (AMD EPYC).", "HSE06 single point (18 atoms, 4 k-points, cell with vacuum): 12 s on 16 vCPUs (AMD EPYC).", "Together these used 75 vCPU-minutes."]}}